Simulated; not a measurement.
{"formula": "Ga2O3", "crystal": "α-Ga2O3", "space_group": "R-3c", "property": "how much a point defect lowers the lattice thermal conductivity", "of": {"defect": "Sn on Ga's site", "site": "12c (0, 0, 0.1448)", "charge": 1, "unpaired_electrons": 0, "guest's_distance_from_that_site_in_r²SCAN_Å": 0.01, "masses_amu": {"Sn": 118.7, "Ga": 69.7}, "1e20_per_cm3_as_percent_of_the_atoms": 0.097}, "series": ["Defects on Ga's site in α-Ga2O3, at a charge of +1, as scatterers of heat", "Sn on Ga's site in α-Ga2O3, at each charge, as a scatterer of heat", "Sn on Ga's site in different crystals, at a charge of +1, as a scatterer of heat"], "method": {"programs": "VASP 6.6.1 for the forces, phono3py 4.13 for three-phonon scattering and the Boltzmann equation, FourPhonon 1.3 for four-phonon scattering, and our own scripts for the sum over the three lowest branches, isotope scattering (by Tamura's formula), relaxations, force constants and T-matrix", "steps": ["The defect's spin and starting structure were taken from a separate search of ours in VASP, among several structures. By that search's energies in r²SCAN, set against HSE06's band edges, this is its stable charge for Fermi levels from 0 to 4.62 eV above the valence-band top, in a gap of 4.64 eV.", "It was relaxed in r²SCAN in supercells of 80 and 160 sites, and from r²SCAN's structure in HSE06 and in PBEsol in 80, each at that method's own lattice constants, in a uniform background charge. Its distances and stretching constants are given for the large supercell in r²SCAN, and for the small one in the other two.", "In each of those, force constants were calculated for the guest and its first neighbours, and for any far-moved or spin-bearing atoms and their neighbours, by moves of ±0.02 Å, with symmetry used for equivalent atoms. In r²SCAN's small supercell that was done for the nearest 11 atoms, out to about the second neighbours, and every method takes the outer ones' part from there. HSE06 and PBEsol take the change from the small supercell to the large one from r²SCAN. Further out, to about 8 Å, the change in the force constants comes from the defect's strain and the pure crystal's third-order constants.", "Each phonon's rate of scattering is the T-matrix's, which holds to all orders for one defect in an endless crystal (after Mingo and others, 2010). It's averaged over the defect's orientations, multiplied by the concentration, and added to the phonon's other rates. A rate that is given for a frequency is a weighted mean over the phonons within about 12% of it, each scaled to it as the fourth power (or within about 20% and as the square, for the pure crystal's). So near a sharp resonance it can be far from the rate at that very frequency. Mass and bonds interfere, so their separate parts don't add up to the whole. A resonance here is a frequency at which one scattering channel's phase shift rises through an odd multiple of π/2, where that channel scatters as strongly as it can. It may be sharp or very broad, and is counted only if the shift goes on by at least 0.1π before it falls back. The shifts are found with the crystal's spectrum smoothed over about 0.2% of its highest frequency, so a resonance that needs a sharper feature of that spectrum, such as a flat band's edge, isn't counted. In 200 tests on coarser grids of frequencies and wavevectors, 96% gave the same result within 3%. In the others the lowest resonance moved by up to 60%, or was found on only one grid.", "The pure crystal was relaxed in each method, at 0 K and with no thermal expansion. HSE06's was relaxed in r²SCAN with the hybrid's change in the forces and stress added, as found in a supercell of 80 atoms.", "Its harmonic force constants come from moving each atom by ±0.02 Å, in r²SCAN in a supercell of 160 atoms. HSE06's and PBEsol's are those, plus the method's own difference from r²SCAN in 80 atoms. Each supercell has one k-point, away from Γ, and a cutoff of 420 eV. The dipoles' long-range part has VASP's Born charges in PBEsol, and the electronic permittivity in r²SCAN from our DFT code. It's multiplied by 1.05 in HSE06 and 0.90 in PBEsol, as fitted to their distant force constants.", "Its third- and fourth-order constants were fitted to the forces in small, randomly shaken supercells, in r²SCAN and in PBEsol. HSE06 has no fit of its own. It takes r²SCAN's, with the third order multiplied by 0.96, the ratio of the two methods' cubic forces in one shaken supercell.", "The conductivity is the lattice's alone, with three-phonon, four-phonon and natural isotope scattering, and is a mean over directions unless one is named. Relaxation times were summed over a mesh of 2,535 wavevectors, except in the three lowest branches, which our own script summed over 6,000 distinct ones that crowd towards Γ. There the three- and four-phonon rates are interpolated, with the three-phonon ones near Γ calculated on meshes two and four times as fine. For longer waves than were calculated, both are taken to fall as the square of the frequency. What the full solution of the Boltzmann equation adds to the relaxation times' result was taken from a mesh of 441 wavevectors, and the tunnelling between branches was added."], "known_error": "This method missed our pass mark against measurements at 300 K. For 11 impurities that give few free carriers, r²SCAN's added thermal resistivity is typically off by a factor of 1.6, either way, where the mark was 1.5. The worst three are off by 2.5 to 3, and the conductivity itself typically by 22%. Of 21 pairs of their samples that differ clearly, 15 are in the right order. A twelfth impurity gave no result. No oxide is in that check. It's much worse for dopants that give free carriers. For five in Si, 3C-SiC and GaN, the measured added resistivity is typically four times r²SCAN's, and can be far more, probably because the carriers' own scattering is left out. So these values aren't those of a crystal with that many free carriers. The change in the force constants is cut off beyond the nearest atoms, in every method alike. Against r²SCAN's own forces for a frozen sound wave, on ten dopants, that put the bonds' part of the scattering off by about 10% in the middle of the acoustic band, and by a typical factor of 1.5 (2.7 at worst) at the lowest frequencies tested, either way. Against published calculations of 12 defects, r²SCAN's added resistivity is within 40% for nine. For three shallow dopants it's about two to four times smaller than theirs, which we haven't explained."}, "results": {"r²SCAN": {"mean_conductivity_at_300_K_without_free_carriers_W_per_m_K": {"pure": 16.2, "1e17 per cm³": 16.2, "1e18 per cm³": 16.2, "1e19 per cm³": 16.1, "1e20 per cm³": 15.6, "1e21 per cm³": 12.5}, "defects_per_cm3_that_lower_it_by": {"a tenth": 3.1e+20, "half": "over 1e21"}, "with_1e20_defects_per_cm3": {"fall_at_300_K_percent": 3.7, "added_thermal_resistivity_at_300_K_m_K_per_kW": 2.4, "conductivity_at_300_K_with_part_of_the_scattering_W_per_m_K": {"the change of mass alone": 15.6, "the change of the bonds alone": 15.8}, "other_conductivities_W_per_m_K": {"across c, at 300 K": {"pure": 16.4, "with_defects": 15.8}, "along c, at 300 K": {"pure": 15.7, "with_defects": 15.0}, "at 200 K": {"pure": 28.0, "with_defects": 26.2}, "at 400 K": {"pure": 11.6, "with_defects": 11.3}, "at 600 K": {"pure": 7.45, "with_defects": 7.34}, "with boundaries that limit free paths to 20 nm, at 300 K": {"pure": 5.98, "with_defects": 5.78}, "with boundaries that limit free paths to 100 nm, at 300 K": {"pure": 9.24, "with_defects": 8.85}, "with boundaries that limit free paths to 1000 nm, at 300 K": {"pure": 13.1, "with_defects": 12.6}}, "below_which_half_of_the_heat_is_carried_by_relaxation_times_at_300_K": {"frequency_THz": {"pure": 2.6}, "free_path_nm": {"pure": 65}}, "mean_scattering_rates_of_phonons_at_300_K_per_ns": {"1.5 THz": {"by_the_defects": 0.24, "by_their_mass_alone": 0.14, "by_their_bonds_alone": 0.14, "in_the_pure_crystal": 40}, "2 THz": {"by_the_defects": 0.88, "by_their_mass_alone": 0.56, "by_their_bonds_alone": 0.53, "in_the_pure_crystal": 70}, "3 THz": {"by_the_defects": 8.0, "by_their_mass_alone": 6.9, "by_their_bonds_alone": 4.0, "in_the_pure_crystal": 180}, "4 THz": {"by_the_defects": 37, "by_their_mass_alone": 32, "by_their_bonds_alone": 16, "in_the_pure_crystal": 370}, "6 THz": {"by_the_defects": 23, "by_their_mass_alone": 22, "by_their_bonds_alone": 13, "in_the_pure_crystal": 420}, "8 THz": {"by_the_defects": 54, "by_their_mass_alone": 23, "by_their_bonds_alone": 43, "in_the_pure_crystal": 850}}}, "lowest_resonance": "none up to 8.6 THz, below which over 90% of the pure crystal's heat is carried", "the_guest's_neighbours": [{"to": "3 O", "distance_Å": 2.01, "stretching_constant_eV_per_Å2": 12.4}, {"to": "3 O", "distance_Å": 2.1, "stretching_constant_eV_per_Å2": 6.6}], "Ga's_neighbours_in_the_pure_crystal": [{"to": "3 O", "distance_Å": 1.93, "stretching_constant_eV_per_Å2": 6.8}, {"to": "3 O", "distance_Å": 2.07, "stretching_constant_eV_per_Å2": 1.5}], "principal_stiffnesses_against_moving_that_atom_alone_eV_per_Å2": {"Sn": [26.8, 32.0, 32.0], "Ga in the pure crystal": [15.2, 19.5, 19.5]}}, "HSE06": {"mean_conductivity_at_300_K_without_free_carriers_W_per_m_K": {"pure": 14.6, "1e17 per cm³": 14.6, "1e18 per cm³": 14.6, "1e19 per cm³": 14.5, "1e20 per cm³": 14.1, "1e21 per cm³": 11.5}, "defects_per_cm3_that_lower_it_by": {"a tenth": 3.5e+20, "half": "over 1e21"}, "with_1e20_defects_per_cm3": {"fall_at_300_K_percent": 3.4, "added_thermal_resistivity_at_300_K_m_K_per_kW": 2.4, "conductivity_at_300_K_with_part_of_the_scattering_W_per_m_K": {"the change of mass alone": 14.1, "the change of the bonds alone": 14.2}, "other_conductivities_W_per_m_K": {"across c, at 300 K": {"pure": 14.7, "with_defects": 14.2}, "along c, at 300 K": {"pure": 14.4, "with_defects": 13.8}, "at 200 K": {"pure": 24.8, "with_defects": 23.4}, "at 400 K": {"pure": 10.4, "with_defects": 10.2}, "at 600 K": {"pure": 6.83, "with_defects": 6.74}, "with boundaries that limit free paths to 20 nm, at 300 K": {"pure": 5.68, "with_defects": 5.51}, "with boundaries that limit free paths to 100 nm, at 300 K": {"pure": 8.57, "with_defects": 8.24}, "with boundaries that limit free paths to 1000 nm, at 300 K": {"pure": 11.9, "with_defects": 11.5}}, "below_which_half_of_the_heat_is_carried_by_relaxation_times_at_300_K": {"frequency_THz": {"pure": 2.6}, "free_path_nm": {"pure": 58}}, "mean_scattering_rates_of_phonons_at_300_K_per_ns": {"1.5 THz": {"by_the_defects": 0.28, "by_their_mass_alone": 0.15, "by_their_bonds_alone": 0.18, "in_the_pure_crystal": 47}, "2 THz": {"by_the_defects": 1.0, "by_their_mass_alone": 0.6, "by_their_bonds_alone": 0.68, "in_the_pure_crystal": 82}, "3 THz": {"by_the_defects": 8.8, "by_their_mass_alone": 7.8, "by_their_bonds_alone": 5.0, "in_the_pure_crystal": 220}, "4 THz": {"by_the_defects": 35, "by_their_mass_alone": 30, "by_their_bonds_alone": 17, "in_the_pure_crystal": 420}, "6 THz": {"by_the_defects": 24, "by_their_mass_alone": 22, "by_their_bonds_alone": 14, "in_the_pure_crystal": 470}, "8 THz": {"by_the_defects": 59, "by_their_mass_alone": 22, "by_their_bonds_alone": 51, "in_the_pure_crystal": 980}}}, "lowest_resonance": "none up to 8.7 THz, below which over 90% of the pure crystal's heat is carried", "the_guest's_neighbours": [{"to": "3 O", "distance_Å": 2.0, "stretching_constant_eV_per_Å2": 12.3}, {"to": "3 O", "distance_Å": 2.09, "stretching_constant_eV_per_Å2": 6.5}], "Ga's_neighbours_in_the_pure_crystal": [{"to": "3 O", "distance_Å": 1.92, "stretching_constant_eV_per_Å2": 6.3}, {"to": "3 O", "distance_Å": 2.08, "stretching_constant_eV_per_Å2": 1.1}], "principal_stiffnesses_against_moving_that_atom_alone_eV_per_Å2": {"Sn": [27.0, 32.2, 32.2], "Ga in the pure crystal": [14.7, 19.1, 19.1]}}, "PBEsol": {"mean_conductivity_at_300_K_without_free_carriers_W_per_m_K": {"pure": 15.1, "1e17 per cm³": 15.1, "1e18 per cm³": 15.1, "1e19 per cm³": 15.0, "1e20 per cm³": 14.5, "1e21 per cm³": 11.7}, "defects_per_cm3_that_lower_it_by": {"a tenth": 3.1e+20, "half": "over 1e21"}, "with_1e20_defects_per_cm3": {"fall_at_300_K_percent": 3.7, "added_thermal_resistivity_at_300_K_m_K_per_kW": 2.6, "conductivity_at_300_K_with_part_of_the_scattering_W_per_m_K": {"the change of mass alone": 14.5, "the change of the bonds alone": 14.8}, "other_conductivities_W_per_m_K": {"across c, at 300 K": {"pure": 15.4, "with_defects": 14.9}, "along c, at 300 K": {"pure": 14.4, "with_defects": 13.8}, "at 200 K": {"pure": 26.0, "with_defects": 24.3}, "at 400 K": {"pure": 10.8, "with_defects": 10.5}, "at 600 K": {"pure": 6.99, "with_defects": 6.89}, "with boundaries that limit free paths to 20 nm, at 300 K": {"pure": 5.72, "with_defects": 5.53}, "with boundaries that limit free paths to 100 nm, at 300 K": {"pure": 8.75, "with_defects": 8.38}, "with boundaries that limit free paths to 1000 nm, at 300 K": {"pure": 12.3, "with_defects": 11.8}}, "below_which_half_of_the_heat_is_carried_by_relaxation_times_at_300_K": {"frequency_THz": {"pure": 2.5}, "free_path_nm": {"pure": 62}}, "mean_scattering_rates_of_phonons_at_300_K_per_ns": {"1.5 THz": {"by_the_defects": 0.28, "by_their_mass_alone": 0.17, "by_their_bonds_alone": 0.16, "in_the_pure_crystal": 43}, "2 THz": {"by_the_defects": 1.0, "by_their_mass_alone": 0.69, "by_their_bonds_alone": 0.61, "in_the_pure_crystal": 75}, "3 THz": {"by_the_defects": 11, "by_their_mass_alone": 10, "by_their_bonds_alone": 4.7, "in_the_pure_crystal": 200}, "4 THz": {"by_the_defects": 37, "by_their_mass_alone": 29, "by_their_bonds_alone": 18, "in_the_pure_crystal": 380}, "6 THz": {"by_the_defects": 24, "by_their_mass_alone": 22, "by_their_bonds_alone": 14, "in_the_pure_crystal": 420}, "8 THz": {"by_the_defects": 67, "by_their_mass_alone": 20, "by_their_bonds_alone": 60, "in_the_pure_crystal": 940}}}, "lowest_resonance": "none up to 8.4 THz, below which over 90% of the pure crystal's heat is carried", "the_guest's_neighbours": [{"to": "3 O", "distance_Å": 2.01, "stretching_constant_eV_per_Å2": 11.5}, {"to": "3 O", "distance_Å": 2.11, "stretching_constant_eV_per_Å2": 6.1}], "Ga's_neighbours_in_the_pure_crystal": [{"to": "3 O", "distance_Å": 1.93, "stretching_constant_eV_per_Å2": 6.1}, {"to": "3 O", "distance_Å": 2.08, "stretching_constant_eV_per_Å2": 1.3}], "principal_stiffnesses_against_moving_that_atom_alone_eV_per_Å2": {"Sn": [24.5, 29.6, 29.6], "Ga in the pure crystal": [13.8, 18.0, 18.0]}}}, "agreement": "At 300 K, 1e20 of these defects per cm³ lower the mean conductivity by 3.7% in r²SCAN, 3.4% in HSE06 and 3.7% in PBEsol. So the methods agree closely on the added resistivity, whose largest value is 1.08 times the smallest. Beside that of the Ga that it replaces, the guest's mean stiffness is 68% higher in r²SCAN, 73% higher in HSE06 and 69% higher in PBEsol. In every method the change of mass alone scatters more than that of the bonds. None of them has a resonance in the range that was searched.", "structure": {"host": {"cell_in_Å": {"r²SCAN": {"a": 4.996, "c": 13.465}, "HSE06": {"a": 4.986, "c": 13.454}, "PBEsol": {"a": 5.004, "c": 13.452}}, "sites_in_r²SCAN": [["Ga", "12c", 0.0, 0.0, 0.1448], ["O", "18e", 0.3033, 0.0, 0.25]], "starting_structure": "a measured one from the Crystallography Open Database"}, "the_guest's_place_in_r²SCAN_as_fractions_of_the_cell": [0.0, 0.0, 0.146], "nearby_atoms_in_r²SCAN_in_Å_from_the_guest_with_x_along_a_and_y_in_the_plane_of_a_and_b": [["Sn", 0.0, 0.0, 0.0], ["O", 1.0, 1.51, -0.86], ["O", -1.81, 0.12, -0.86], ["O", 0.8, -1.62, -0.86], ["O", 1.54, 0.03, 1.43], ["O", -0.8, 1.32, 1.43], ["O", -0.74, -1.35, 1.43], ["Ga", 0.0, 0.0, 2.93], ["Ga", -2.57, 1.48, 0.58], ["Ga", 0.0, -2.96, 0.58], ["Ga", 2.56, 1.49, 0.58]]}, "notes": {"on all the methods": ["These values are for this defect alone, spread at random, with no clusters or precipitates. The higher concentrations may be far more than the crystal can dissolve.", "A charged defect comes with free carriers or with other defects that balance its charge, and their own scattering is left out, as is any heat that carriers conduct. For a shallow dopant, the free carriers can scatter more than the dopant does.", "The charge's pull on the ions is included only within the supercell. In 16 tests in r²SCAN, carrying it on to 11 Å by Coulomb's law typically raised the added resistivity by about 10% (from −4 to +21%), so it's probably a little low here, unless other charges screen that pull. The rates at the lowest frequencies typically rose by half, and at most nearly threefold, while some others fell. In 56 more tests it moved the lowest resonance by over 10% in about a tenth, and at most by a factor of two.", "Spin–orbit coupling is left out.", "In r²SCAN, the added resistivity at 1e20 per cm³ changes by 1.1% without the finest mesh of wavevectors, by relaxation times, and by 0.88% if the second neighbours' own force constants come from the strain alone.", "One of the pure crystal's shear moduli can be found from its long waves in two ways, which elasticity requires to agree. As speeds of sound, they differ by 13% in r²SCAN, probably from errors in the supercell's most distant force constants. ", "The pure crystal's own force constants and scattering rates were calculated once beforehand, in 842 core-hours, which the runs below leave out.", "VASP prints its BRMIX warning once in a charged cell's first, rough run, since that starts from neutral atoms' density. That one is harmless."]}, "run_times": ["r²SCAN relaxation in VASP (80 atoms): 744 s on 16 vCPUs (Intel Xeon).", "r²SCAN force constants in VASP, 2 runs (80 atoms): 919 to 2,325 s each on 16 vCPUs (AMD EPYC).", "the change in the force constants, and the supercell's stability, 4 runs: 2 s each on 4 vCPUs (AMD EPYC, Intel Xeon).", "r²SCAN relaxation in VASP (160 atoms): 2,165 s on 32 vCPUs (AMD EPYC).", "r²SCAN force constants in VASP, 3 runs (160 atoms): 1,579 to 3,456 s each on 32 vCPUs (AMD EPYC).", "the T-matrix, and the Boltzmann equation in phono3py, 3 runs: 247 to 274 s each on 16 vCPUs (AMD EPYC).", "the scattering's phase shifts, for any resonances, 3 runs: 81 to 88 s each on 16 vCPUs (AMD EPYC, Intel Xeon).", "HSE06 relaxation in VASP (80 atoms): 894 s on 32 vCPUs (AMD EPYC).", "HSE06 force constants in VASP, 3 runs (80 atoms): 1,975 to 3,535 s each on 32 vCPUs (AMD EPYC, Intel Xeon).", "PBEsol relaxation in VASP (80 atoms): 179 s on 16 vCPUs (AMD EPYC).", "PBEsol force constants in VASP (80 atoms): 1,351 s on 16 vCPUs (AMD EPYC)."]}